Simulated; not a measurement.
{"material": "amorphous SiO₂/largely crystalline HfO₂ with an oxide layer of Te", "family": "dipole layers between amorphous silica and largely crystalline hafnia", "design": {"dopant": "Te", "codopant": null, "share": 50}, "added_cations_1e14_per_cm2": {"Te": 7.26}, "method": "Learned potentials made this structure. NEP89 quenched the two films, and PET-MAD relaxed them, and then, with every mass set to 25 u, melted the middle of the stack at 5000 K, held it at 3200 K for 4.5 ps, cooled it to 1400 K in 9 ps and then to 100 K, and relaxed it. r²SCAN at 500 eV (PAW, Γ point, dipole correction) then relaxed it for up to 12 steps, towards 0.12 eV/Å. Atoms tagged 0 stayed where the potentials put them, and those tagged 2 moved as one body. The undoped stacks' and crystalline oxides' values were calculated beforehand in the DFT code, with the same PAW files. A threshold shift is the vacuum step of a blank, which is the same stack with a layer of HfO₂, less this stack's.", "check_against_measurements": "This method missed its check: for six elements, differences between mean shifts were 0.32 V off, where 0.25 was allowed and predicting no change gives 0.44. That supports a large change's direction, and not its size. The other quantities are unchecked. No measured shift was compared for Te.", "limits": "There is no silicon channel, gate metal or fixed charge, and the layer was put at the interface by hand. The potentials have no explicit long-range electrostatics. PET-MAD's energies favour large dipoles more than r²SCAN's do, so it probably exaggerates differences between layers. The slab's free faces can set its gap. The melt's height is fixed by an assumed volume for each oxide, which the added thickness mostly repeats.", "note": "This is one small glass. Its step scatters from glass to glass by 0.6 to 1.2 V, depending on the layer, so only the mean of many is a prediction. A state's shares are as the DFT code divides it among the atoms, and another division would give other shares.", "zero_of_the_shifts": "The blank only adds HfO₂ to HfO₂, which should shift nothing, yet its vacuum step lies 0.26 ± 0.05 V from that of the stack with no layer, for an unknown cause. So the zero of these shifts is unsure by about that much, and those from the blank were mostly more negative than the measured ones.", "threshold_shift_of_all_cells_V": {"mean": -0.907, "standard_error": 0.072, "cells": 128, "mean_from_the_stack_with_no_layer": -0.642}, "r2SCAN": {"vacuum_step_hafnia_less_silica_eV": -1.336, "slab_gap_eV": 3.04, "highest_filled_state_shares": {"O": 0.93, "Si": 0.0, "Hf": 0.05, "Te": 0.02}, "lowest_empty_state_shares": {"O": 0.44, "Si": 0.01, "Hf": 0.02, "Te": 0.53}, "threshold_shift_V": -0.667, "largest_force_left_eV_per_angstrom": 0.098, "dopants": {"Te": {"effective_coordination_number": 3.18, "oxygen_bond_angstrom": 1.909, "share_of_its_oxygens_on_Si": 0.28, "share_of_its_oxygens_on_Hf": 0.64}}, "Si_O_Si_bridges": 41, "oxygens_on_one_Si": 14, "O_O_bonds": 0}, "structure_from_the_learned_potentials": {"cell_angstrom": [10.5, 10.5, 31.0], "elements": "O O Si O Si Si Si O O O O Si O O O O O O O Si O Si O Si O Si Si O O Si O Si O O O O O Si O O Si O Si Si O O Si O O O O Si Si O O O Si O Si O O O O O O O O Si O Si Si O Hf O O Hf O Hf O O Hf O Hf O O O O O Hf Hf O O Hf O O O O Hf O O Hf O O O O O O O Hf Hf O O O O Hf O Hf O Hf Hf O O Hf Hf Hf O O Hf O O Hf O Hf O O O O Hf O Hf O O O O Te O O Te Te O O O O O Te Te O O O Te O O O Te Te O O O", "tags": "011100011011011010010101011011011011110001000101111110110001100010011101221111111222212112211211212112111122122121222221122211212222211122112121111111111111111111111111", "positions_angstrom": [[1.367, 3.552, 9.3], [10.041, 7.78, 11.865], [6.812, 4.996, 9.817], [3.996, 5.274, 13.072], [2.68, 0.043, 7.505], [1.785, 3.06, 7.804], [7.221, 2.867, 6.189], [1.76, 2.594, 18.467], [6.838, 10.465, 11.915], [1.906, 1.447, 7.737], [3.664, 8.271, 10.948], [3.886, 8.477, 12.525], [5.672, 4.278, 8.892], [5.119, 5.726, 18.317], [8.917, 1.665, 16.916], [3.459, 10.0, 8.851], [1.997, 5.275, 14.752], [0.466, 3.497, 6.879], [2.461, 7.602, 8.831], [0.889, 4.134, 15.126], [6.526, 1.433, 5.788], [4.707, 0.529, 20.853], [8.234, 2.994, 7.541], [7.674, 9.661, 10.781], [9.153, 5.465, 6.811], [3.252, 6.17, 14.203], [0.207, 2.166, 13.051], [6.089, 9.77, 7.022], [8.504, 5.578, 18.29], [6.69, 3.412, 12.06], [8.081, 5.749, 9.13], [10.499, 9.175, 11.133], [2.58, 3.677, 11.735], [5.876, 3.805, 6.402], [4.336, 2.809, 13.9], [10.347, 4.722, 16.221], [6.029, 5.976, 10.89], [1.649, 2.776, 10.749], [10.291, 7.312, 8.124], [7.688, 7.738, 7.599], [4.943, 3.433, 7.712], [7.47, 2.216, 12.772], [8.811, 6.591, 7.932], [9.366, 3.856, 6.659], [3.839, 0.305, 6.357], [1.17, 9.758, 12.042], [5.399, 0.698, 6.754], [2.411, 1.301, 10.839], [7.264, 7.28, 16.958], [7.38, 8.098, 10.936], [3.607, 10.088, 12.744], [9.066, 7.618, 13.185], [6.559, 7.118, 11.914], [5.242, 8.067, 8.812], [7.532, 3.906, 10.793], [1.414, 2.772, 15.833], [3.756, 8.474, 9.383], [8.5, 3.417, 5.269], [6.584, 8.789, 8.189], [5.151, 3.262, 11.535], [2.462, 8.982, 19.495], [1.533, 9.385, 7.208], [3.312, 3.668, 7.502], [7.314, 9.8, 9.238], [0.196, 2.53, 11.456], [0.505, 9.265, 9.601], [5.182, 1.82, 7.944], [2.285, 0.406, 12.227], [7.752, 6.67, 12.918], [3.975, 3.736, 12.566], [1.046, 8.33, 8.387], [9.188, 10.126, 11.061], [8.448, 9.68, 24.196], [4.95, 0.615, 25.724], [8.544, 9.107, 13.606], [8.986, 6.175, 16.123], [9.329, 6.613, 20.734], [0.737, 8.751, 18.032], [6.262, 0.724, 16.979], [4.888, 9.645, 21.753], [8.278, 7.687, 18.833], [10.195, 5.548, 23.915], [1.444, 4.429, 24.2], [3.198, 0.292, 23.912], [3.196, 5.539, 23.906], [3.387, 6.719, 19.861], [10.198, 0.297, 23.904], [6.525, 4.013, 19.976], [2.973, 3.15, 21.62], [6.698, 7.015, 25.297], [1.446, 0.614, 25.725], [7.352, 4.873, 15.812], [6.586, 8.325, 21.476], [1.443, 3.056, 25.674], [5.414, 7.928, 12.752], [0.822, 2.555, 21.072], [4.943, 3.057, 25.678], [0.448, 1.694, 17.205], [3.196, 3.013, 23.718], [5.941, 1.483, 21.114], [7.185, 2.934, 21.65], [8.445, 5.868, 25.731], [10.083, 8.804, 19.668], [1.473, 9.374, 22.072], [9.94, 7.392, 17.423], [1.268, 6.851, 21.624], [10.196, 8.27, 23.718], [6.697, 8.269, 23.714], [10.238, 8.203, 21.598], [10.198, 7.018, 25.303], [4.947, 5.866, 25.72], [4.848, 7.081, 21.823], [10.198, 3.021, 23.717], [6.776, 6.774, 20.198], [3.198, 7.012, 25.293], [3.197, 8.265, 23.709], [10.198, 1.764, 25.298], [6.699, 0.296, 23.907], [6.698, 1.762, 25.302], [2.883, 7.942, 21.558], [3.315, 1.251, 21.155], [8.448, 0.614, 25.724], [1.447, 9.679, 24.196], [3.197, 1.762, 25.302], [10.296, 4.881, 21.097], [4.859, 4.145, 21.998], [8.446, 8.309, 25.67], [5.09, 5.593, 20.4], [4.946, 8.307, 25.668], [8.449, 3.056, 25.672], [4.946, 4.424, 24.199], [6.698, 5.544, 23.908], [8.447, 4.431, 24.202], [4.962, 4.038, 16.196], [4.764, 0.072, 19.26], [1.552, 4.464, 22.143], [1.449, 8.308, 25.669], [4.948, 9.678, 24.196], [4.278, 6.606, 15.379], [5.751, 5.984, 16.517], [1.449, 5.867, 25.726], [8.414, 9.089, 22.105], [6.692, 3.017, 23.721], [8.603, 1.536, 21.594], [3.722, 8.01, 18.362], [2.213, 7.434, 17.411], [9.088, 3.493, 19.846], [7.795, 0.413, 13.569], [10.32, 0.998, 21.026], [1.657, 1.433, 13.328], [7.168, 9.172, 19.721], [9.615, 1.055, 13.538], [8.647, 9.494, 17.555], [8.516, 4.381, 22.145], [2.272, 4.416, 18.384], [7.99, 0.558, 18.253], [3.485, 4.07, 19.849], [2.884, 7.574, 13.432], [9.736, 6.938, 14.469], [7.822, 3.884, 18.539], [1.013, 10.381, 16.987], [6.502, 4.403, 13.39], [10.001, 1.013, 19.113], [4.45, 0.805, 17.514], [6.054, 3.256, 14.899], [0.097, 3.593, 13.806], [3.822, 9.693, 16.891], [0.834, 5.055, 19.351]]}, "structure_after_r2SCAN": {"cell_angstrom": [10.5, 10.5, 31.0], "elements": "O O Si O Si Si Si O O O O Si O O O O O O O Si O Si O Si O Si Si O O Si O Si O O O O O Si O O Si O Si Si O O Si O O O O Si Si O O O Si O Si O O O O O O O O Si O Si Si O Hf O O Hf O Hf O O Hf O Hf O O O O O Hf Hf O O Hf O O O O Hf O O Hf O O O O O O O Hf Hf O O O O Hf O Hf O Hf Hf O O Hf Hf Hf O O Hf O O Hf O Hf O O O O Hf O Hf O O O O Te O O Te Te O O O O O Te Te O O O Te O O O Te Te O O O", "tags": "011100011011011010010101011011011011110001000101111110110001100010011101221111111222212112211211212112111122122121222221122211212222211122112121111111111111111111111111", "positions_angstrom": [[1.367, 3.552, 9.3], [10.017, 7.872, 11.869], [6.791, 5.034, 9.837], [3.871, 5.427, 13.261], [2.68, 0.043, 7.505], [1.785, 3.06, 7.804], [7.221, 2.867, 6.189], [2.008, 2.765, 18.799], [6.866, 10.682, 11.862], [1.906, 1.447, 7.737], [3.648, 8.314, 10.955], [3.843, 8.56, 12.534], [5.672, 4.278, 8.892], [5.336, 5.871, 18.517], [8.923, 2.019, 17.364], [3.459, 10.0, 8.851], [1.836, 5.522, 14.899], [0.466, 3.497, 6.879], [2.461, 7.602, 8.831], [0.76, 4.368, 15.322], [6.526, 1.433, 5.788], [4.657, 0.724, 21.081], [8.234, 2.994, 7.541], [7.674, 9.774, 10.783], [9.153, 5.465, 6.811], [3.113, 6.378, 14.346], [0.195, 2.276, 13.141], [6.089, 9.77, 7.022], [8.492, 5.954, 18.451], [6.587, 3.571, 12.161], [8.081, 5.749, 9.13], [10.493, 9.25, 11.127], [2.514, 3.824, 11.813], [5.876, 3.805, 6.402], [4.29, 2.987, 14.014], [10.082, 4.992, 16.236], [6.034, 6.071, 10.883], [1.625, 2.894, 10.81], [10.291, 7.312, 8.124], [7.688, 7.738, 7.599], [4.943, 3.433, 7.712], [7.261, 2.374, 12.972], [8.811, 6.591, 7.932], [9.366, 3.856, 6.659], [3.839, 0.305, 6.357], [1.151, 9.855, 12.035], [5.399, 0.698, 6.754], [2.389, 1.427, 10.906], [7.108, 7.644, 17.034], [7.334, 8.234, 11.02], [3.595, 10.179, 12.731], [9.027, 7.764, 13.178], [6.53, 7.203, 11.945], [5.242, 8.067, 8.812], [7.462, 3.966, 10.874], [1.338, 3.192, 16.277], [3.756, 8.474, 9.383], [8.5, 3.417, 5.269], [6.584, 8.789, 8.189], [5.048, 3.468, 11.636], [2.343, 9.302, 19.647], [1.533, 9.385, 7.208], [3.312, 3.668, 7.502], [7.314, 9.8, 9.238], [0.184, 2.69, 11.556], [0.505, 9.265, 9.601], [5.182, 1.82, 7.944], [2.256, 0.5, 12.267], [7.738, 6.773, 12.94], [3.88, 3.91, 12.693], [1.046, 8.33, 8.387], [9.199, 10.214, 11.02], [8.548, 9.816, 24.456], [5.05, 0.752, 25.983], [8.478, 9.255, 13.538], [8.871, 6.53, 16.167], [9.509, 6.499, 21.447], [0.458, 9.172, 18.254], [6.333, 0.937, 17.382], [4.922, 9.867, 21.987], [8.091, 8.031, 18.836], [10.295, 5.684, 24.175], [1.543, 4.565, 24.46], [3.298, 0.428, 24.172], [3.296, 5.676, 24.165], [3.61, 7.141, 19.986], [10.298, 0.434, 24.164], [6.755, 4.322, 20.264], [3.135, 3.373, 21.885], [6.798, 7.152, 25.557], [1.546, 0.75, 25.984], [7.191, 5.255, 15.881], [6.697, 8.591, 21.688], [1.543, 3.193, 25.934], [5.363, 7.987, 12.784], [0.758, 2.689, 21.283], [5.043, 3.194, 25.938], [0.452, 2.004, 17.642], [3.295, 3.15, 23.978], [5.876, 1.717, 21.241], [7.094, 3.123, 21.93], [8.545, 6.004, 25.99], [9.891, 8.67, 19.91], [1.549, 9.572, 22.332], [9.782, 7.803, 17.412], [1.551, 7.067, 21.851], [10.296, 8.407, 23.977], [6.797, 8.405, 23.974], [10.341, 8.19, 21.858], [10.297, 7.154, 25.562], [5.047, 6.003, 25.979], [4.999, 7.291, 22.033], [10.298, 3.158, 23.976], [6.958, 7.072, 20.413], [3.298, 7.149, 25.553], [3.297, 8.402, 23.969], [10.298, 1.901, 25.558], [6.799, 0.433, 24.166], [6.798, 1.899, 25.562], [3.021, 8.236, 21.785], [3.284, 1.454, 21.458], [8.548, 0.751, 25.984], [1.547, 9.816, 24.456], [3.297, 1.899, 25.562], [10.381, 4.765, 21.291], [5.03, 4.315, 22.246], [8.546, 8.446, 25.93], [5.244, 5.877, 20.577], [5.046, 8.444, 25.927], [8.549, 3.192, 25.932], [5.046, 4.561, 24.459], [6.798, 5.68, 24.168], [8.547, 4.568, 24.462], [4.805, 4.389, 16.218], [4.615, 0.277, 19.494], [1.654, 4.578, 22.377], [1.549, 8.444, 25.928], [5.048, 9.815, 24.456], [4.069, 6.892, 15.553], [5.611, 6.29, 16.659], [1.549, 6.003, 25.986], [8.528, 9.262, 22.332], [6.792, 3.154, 23.981], [8.521, 1.724, 21.532], [3.484, 8.352, 18.434], [1.912, 7.815, 17.6], [9.356, 3.716, 19.666], [7.721, 0.548, 13.572], [10.293, 1.118, 21.347], [1.618, 1.489, 13.402], [7.066, 9.502, 19.894], [9.511, 1.213, 13.51], [8.652, 9.871, 17.827], [8.628, 4.301, 22.373], [2.43, 4.597, 18.634], [7.938, 0.882, 18.614], [3.639, 4.373, 20.128], [2.804, 7.73, 13.462], [9.687, 7.177, 14.508], [7.87, 4.238, 18.683], [0.936, 10.75, 17.145], [6.423, 4.616, 13.457], [10.231, 0.894, 19.422], [4.477, 1.167, 17.81], [5.954, 3.561, 15.012], [0.128, 3.63, 14.011], [3.779, 10.199, 17.013], [1.02, 5.26, 19.598]]}, "run_times": ["melt and quench of 2 cells with the learned potential PET-MAD, 64 runs (168 atoms): 2,813 to 6,024 s each on 4 vCPUs (AMD EPYC, Intel Xeon).", "r²SCAN relaxation, 128 runs (168 atoms): 122 to 810 s each on 16 vCPUs (AMD EPYC, Intel Xeon).", "HSE06 single point, 4 runs (168 atoms): 427 to 714 s each on 16 vCPUs (AMD EPYC, Intel Xeon)."]}